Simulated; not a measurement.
{"formula": "Sc2IrAl3", "space_group": "P6_3/mmc", "property": "magnetic ground state among collinear orders", "method": {"name": "r²SCAN", "program": "dft", "known_error": "On metals with no moment on V to Ni or in an f shell in our tests, it told rightly whether a magnet has a net moment or is an antiferromagnet in 4 of 7, gave moments to 7 of 18 that have no magnetic order, and made weak magnets' moments several times too large. Its competing phases and elements may have used any of our builds. Put on one zero, their energies agreed within 0.13 meV per atom in nine of ten, but about one magnetic run in fifty ended in another state."}, "notes": ["The moments are spins alone, and a site's is that within a sphere whose radius is about 0.4 of its atom's shortest bond.", "The values with spin–orbit coupling rest on a further run, with no atom moved and the spins started along c. All the others leave it out."], "caution": "Some of these results are doubtful; see the notes after them.", "structure": {"cell": {"a": 5.286, "c": 8.45}, "sites": [["Sc", "4f", "1/3", "2/3", 0.0564], ["Ir", "2a", 0, 0, 0], ["Al", "6h", 0.8339, 0.6678, 0.25]], "relaxed_in": "r²SCAN", "starting_structure": "a calculated one from the Open Quantum Materials Database"}, "values": {"magnetic_order": "ferromagnetic", "kind_of_order_is_decided_in_this_method": false, "net_moment_μB_per_formula_unit": 0.27, "magnetisation_T": 0.031, "site_moments_μB": {"Sc": 0.1, "Ir": -0.04}, "spin_polarisation_at_fermi_level_percent": -13, "with_spin_orbit": {"net_spin_moment_μB_per_formula_unit": 0.12}, "without_it_on_the_same_k_points": {"net_spin_moment_μB_per_formula_unit": 0.08}, "list_of_orders": [{"order": "parallel spins", "energy_meV_per_magnetic_atom": 0}, {"order": "no moments", "energy_meV_per_magnetic_atom": 2.5}]}, "ground_state": {"method": "r²SCAN", "program": "dft", "energy_above_hull_meV_per_atom": 0}, "notes_on_the_results": {"notes": ["By their coarse meshes of k-points, the list's energies can be several meV off.", "The polarisation is averaged over about 0.1 eV, and is negative since it favours the minority spin.", "The magnetic order is undecided, since the lowest states are too close to rank with confidence. The values are for one of them. DFT often gives a metal weak moments that the real one lacks, so this one's may not be real.", "This is the lowest state found from seven collinear starts. The list's distances and energies, per Sc, are from rougher runs with fewer k-points, on the structure relaxed from parallel spins. With the two compared states relaxed and with the full k-points, the best other state lies 3.5 meV per Sc higher.", "Its states at the Fermi level have no value with spin–orbit coupling, since the ground state and the further runs with it and without it don't all have the same net moment, which may or may not be the coupling's doing."]}}